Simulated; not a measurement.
{"formula": "ZrTiO4", "space_group": "P1", "property": "dielectric response", "method": {"name": "r²SCAN perturbation theory, at 0 K", "program": "dft"}, "notes": ["The indices and the reflectance, at normal incidence, hold well below the gap and above the vibrations, and the polarisability is by Clausius and Mossotti's relation. A single permittivity is a mean over directions, and the single index and the reflectance follow from the mean electronic permittivity. The principal indices are listed lowest first, and the birefringence is their spread.", "Tensors have x along a and y in the plane of a and b, and a Born tensor is that of the atom at its site's listed position, with a row for each direction of the field. An element's sites are numbered in the structure's order.", "The listed frequencies are harmonic, at Γ and transverse, with each degenerate set given once. Stability away from Γ wasn't calculated.", "The static permittivity is for a cell that keeps its shape, so it leaves out any part from a piezoelectric strain.", "The remaining notes are on the crystal's structure and ground state.", "In a wide-gap oxide of Ti, V, Nb, Ta, Mo or W, the gap in r²SCAN is typically 0 to 15% below the measured edge of absorption, by our tests."], "caution": "Some of these results are doubtful; see the notes after them.", "structure": {"cell": {"a": 4.911, "b": 5.388, "c": 10.003, "alpha": 94.71, "beta": 92.35, "gamma": 91.24}, "sites": [["Zr", "1a", 0, 0, 0], ["Zr", "1a", 0.0195, 0.0175, 0.5007], ["Zr", "1a", 0.4355, 0.5023, 0.0041], ["Zr", "1a", 0.9476, 0.5771, 0.7197], ["Ti", "1a", 0.4733, 0.4774, 0.4781], ["Ti", "1a", 0.4937, 0.1166, 0.7422], ["Ti", "1a", 0.521, 0.0763, 0.2339], ["Ti", "1a", 0.9761, 0.5894, 0.2366], ["O", "1a", 0.1769, 0.6933, 0.8917], ["O", "1a", 0.177, 0.332, 0.1395], ["O", "1a", 0.2146, 0.665, 0.3951], ["O", "1a", 0.2295, 0.8802, 0.6532], ["O", "1a", 0.237, 0.3634, 0.6153], ["O", "1a", 0.2344, 0.1975, 0.8783], ["O", "1a", 0.2722, 0.8297, 0.145], ["O", "1a", 0.3112, 0.1639, 0.3842], ["O", "1a", 0.6568, 0.1758, 0.0735], ["O", "1a", 0.6657, 0.4201, 0.8334], ["O", "1a", 0.7102, 0.411, 0.3192], ["O", "1a", 0.7238, 0.2316, 0.594], ["O", "1a", 0.7392, 0.7099, 0.556], ["O", "1a", 0.7397, 0.9183, 0.8191], ["O", "1a", 0.7855, 0.6845, 0.081], ["O", "1a", 0.7993, 0.9164, 0.3145]], "relaxed_in": "r²SCAN", "starting_structure": "a calculated one from the Alexandria database"}, "values": {"static_permittivity": 29.4, "electronic_permittivity": 5.57, "ionic_permittivity": 23.8, "refractive_index": 2.36, "principal_refractive_indices": [2.272, 2.387, 2.421], "birefringence": 0.149, "reflectance_below_the_gap": 0.164, "electronic_polarisability_Å3_per_formula_unit": 9.5, "static_permittivity_tensor": [[35.6, 1.2, 0], [1.2, 21.8, 0.9], [0, 0.9, 30.8]], "electronic_permittivity_tensor": [[5.83, 0.06, 0.06], [0.06, 5.17, -0.04], [0.06, -0.04, 5.72]], "born_charges_e": [{"site": "Zr1", "mean": 5.68, "tensor": [[5.8, 0.07, -0.28], [0.12, 5.31, -0.18], [-0.72, -0.14, 5.94]]}, {"site": "Zr2", "mean": 5.57, "tensor": [[5.95, 0.24, -0.23], [0.33, 5.03, 0.04], [-0.07, -0.12, 5.71]]}, {"site": "Zr3", "mean": 5.45, "tensor": [[5.63, -0.18, 0.44], [-0.59, 4.94, 0.22], [0.49, 0.02, 5.78]]}, {"site": "Zr4", "mean": 5.7, "tensor": [[5.83, -0.05, -0.29], [0.59, 5.04, 0.12], [0.05, 0.1, 6.23]]}, {"site": "Ti1", "mean": 5.56, "tensor": [[6.17, 0, 0.19], [0.38, 4.96, -0.31], [0.68, -0.15, 5.56]]}, {"site": "Ti2", "mean": 5.39, "tensor": [[5.83, 0.33, 0.28], [0.04, 4.92, 0.04], [0.21, 0.19, 5.44]]}, {"site": "Ti3", "mean": 5.35, "tensor": [[5.63, 0.27, 0.38], [-0.19, 4.87, 0.32], [-0.17, 0.04, 5.54]]}, {"site": "Ti4", "mean": 5.74, "tensor": [[6.25, -0.15, -0.05], [-0.11, 5.15, -0.46], [0, -0.17, 5.81]]}, {"site": "O1", "mean": -2.86, "tensor": [[-2.6, 0.95, -1.13], [0.93, -2.57, -0.15], [-0.98, -0.31, -3.41]]}, {"site": "O2", "mean": -2.67, "tensor": [[-2.77, 0.56, 0.87], [0.44, -2.78, -0.66], [0.68, -0.5, -2.46]]}, {"site": "O3", "mean": -2.9, "tensor": [[-3.3, 1.2, -1.62], [1.13, -2.29, 0.26], [-1.54, 0.19, -3.11]]}, {"site": "O4", "mean": -2.81, "tensor": [[-2.89, -0.93, -1.04], [-0.89, -2.61, 0.03], [-1.21, 0.08, -2.92]]}, {"site": "O5", "mean": -2.75, "tensor": [[-3.05, 0.22, 0.94], [0.12, -2.39, 0.08], [0.97, 0.1, -2.82]]}, {"site": "O6", "mean": -2.78, "tensor": [[-2.89, -0.71, 1.25], [-0.64, -2.22, 0.06], [1.17, -0.01, -3.22]]}, {"site": "O7", "mean": -2.76, "tensor": [[-2.99, -0.8, -0.74], [-0.65, -2.87, -0.37], [-0.52, -0.31, -2.41]]}, {"site": "O8", "mean": -2.77, "tensor": [[-2.79, -0.75, 1.38], [-0.74, -2.38, -0.41], [1.3, -0.41, -3.15]]}, {"site": "O9", "mean": -2.72, "tensor": [[-2.8, 0.64, 0.88], [0.56, -2.29, 0.48], [1.05, 0.6, -3.06]]}, {"site": "O10", "mean": -2.77, "tensor": [[-2.69, -0.92, 1.01], [-1.01, -2.56, -0.16], [1.05, -0.2, -3.07]]}, {"site": "O11", "mean": -2.8, "tensor": [[-3.25, -1.23, 1.38], [-1.28, -2.53, 0.24], [1.25, 0.22, -2.62]]}, {"site": "O12", "mean": -2.73, "tensor": [[-3.05, 0.46, 0.77], [0.4, -2.37, 0.01], [0.75, 0.11, -2.78]]}, {"site": "O13", "mean": -2.77, "tensor": [[-2.98, -1.12, -0.98], [-1.14, -2.67, -0.09], [-1.22, -0.04, -2.66]]}, {"site": "O14", "mean": -2.73, "tensor": [[-2.92, 1.25, -1.13], [1.31, -2.57, 0.3], [-1.04, 0.21, -2.7]]}, {"site": "O15", "mean": -2.85, "tensor": [[-3.06, -0.56, -1.11], [-0.5, -2.46, 0.53], [-1.16, 0.57, -3.01]]}, {"site": "O16", "mean": -2.76, "tensor": [[-3.03, 1.17, -1.19], [1.37, -2.65, 0.05], [-1.04, -0.07, -2.62]]}], "infrared_active_frequencies_cm-1": [87, 113, 124, 134, 137, 157, 165, 169, 174, 186, 190, 202, 205, 215, 219, 226, 234, 238, 248, 258, 267, 274, 281, 290, 296, 299, 308, 313, 321, 330, 333, 343, 345, 358, 366, 370, 384, 394, 408, 415, 422, 422, 436, 446, 447, 461, 462, 485, 494, 501, 507, 520, 529, 539, 560, 564, 573, 580, 588, 622, 627, 640, 645, 708, 724, 738, 767, 788, 799], "permittivity_that_each_adds": [0.52, 0.21, 0.17, 0.23, 0.11, 0.09, 0.56, 1.0, 0.72, 0.5, 0.45, 0.27, 0.12, 0.74, 2.29, 0.48, 0.32, 0.07, 0.46, 0.06, 0.58, 0.89, 0.42, 0.82, 0.58, 1.19, 0.35, 0.72, 0.49, 0.03, 0.39, 0.05, 0.16, 0.4, 0.12, 0.13, 1.55, 0.14, 0.69, 1.02, 0.41, 0.46, 0.08, 0.02, 0.08, 0.57, 0.58, 0.09, 0.2, 0.07, 0.28, 0.22, 0.2, 0.12, 0.01, 0.05, 0.05, 0.06, 0.06, 0.0, 0.02, 0.0, 0.05, 0.0, 0.03, 0.0, 0.01, 0.01, 0.01], "other_optical_frequencies_cm-1": [], "highest_polar_longitudinal_frequency_cm-1": 829}, "measured": ["Measured on ZrTiO4 (zirconium titanate, Zr/Ti disordered, Pbcn): highest zone-centre phonon 790 cm⁻¹ (powder, Raman spectroscopy).", "Measured on ZrTiO4 (Pbcn): refractive index 2.2 (film, at 500 nm).", "Measured on ZrTiO4 (Pbcn): static permittivity 39 (ceramic).", "Measured on ZrTiO4 (Pbcn): static permittivity 42 (ceramic, at 7 GHz).", "Measured on ZrTiO4 (Pbcn): static permittivity 42 (microwave range)."], "ground_state": {"method": "r²SCAN", "program": "dft", "energy_above_hull_meV_per_atom": 21, "magnetic_order": "none"}, "notes_on_the_results": {"notes": ["The k-mesh may be coarse for the vibrations. It wasn't refined further, since a small error in their forces would change the static permittivity by under 4%.", "Of the 23.8 that the ions add to the mean permittivity, 2.29 comes from the vibration at 219 cm⁻¹ (kinetic energy 74% O and 19% Zr). The lowest vibration that adds 0.1 or more is at 87 cm⁻¹ (62% Zr and 32% O), and adds 0.52. The polar vibrations' mean frequency, weighted by what each adds and taken over inverse squares, is 232 cm⁻¹.", "The lowest optical vibration's kinetic energy is 62% Zr and 32% O, and the highest one's 81% O and 15% Ti.", "The remaining notes are on the crystal's structure and ground state.", "Another structure of this formula, one from Alexandria in space group P2/c, lies 17 meV per atom below the crystal."], "on_the_method": {"known_error": "In our tests against measurements, in r²SCAN, electronic permittivities over 5, in transition metals' compounds, were typically 16% too high (12 crystals), and static ones from 20 to 40 were 16% off (20, mostly measured at room temperature)."}}, "run_times": {"this_property": ["r²SCAN DFPT Γ-point phonons, permittivity and Born charges with their ground state (24 atoms, 40 k-points, further k-points of its own for the field's response): 90 s on 16 vCPUs (AMD EPYC)."]}}